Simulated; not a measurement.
{"series": "Core levels after adsorption of compounds of Al on TiN(111), with a full layer of NH in the places of the next N", "what_changes": "the ligands", "about": "These values are gathered from the members' own records, and the series may have further members that aren't given here. A pair of members is compared in the methods that have both. The methods disagree on it if two put it in opposite orders, each by more than any stated margin, and it's otherwise too close to tell if one is within that margin. Signs are counted likewise. A percentage is null where the mean size is within the margin. Agreement between methods doesn't show that they're right.", "quantities": [{"quantity": "Al 2p3/2 binding energy from the Fermi level, in eV", "methods_and_checks": ["Plane-wave PAW DFT in VASP 6.6.1, as the difference of total energies with and without a core hole, corrected on a surface for the hole's periodic images. Each functional takes the same structure, which r²SCAN+rVV10 in our DFT code relaxed, mostly from a learned potential's proposal. Each element's binding energies are tied to one measured line, so the functionals' agreement on their size shows little, and it's their changes between members that test them. The runs have a frozen core, and on our test molecules r²SCAN's 2p shifts of Al, Si, P and S were on average 6 to 7% larger than all-electron PySCF's, by up to 0.6 eV, and some metals' were off by as large a share or more. A small shift whose initial- and final-state parts nearly cancel can be off by a larger one. A member with unlike atoms of an element gives the sort that its note names. Unless the quantity names an element, that atom can be of another element from one member to the next, as the one that binds comes first. Outside metals each face has its own zero, its vacuum level, so a change of binding energy between faces includes that of their potentials, and spectra wouldn't show it as it stands. Members can differ in their site and coverage, and their own records have the known errors."], "members": [{"member": "AlCl3", "note": "2p3/2 of Al in AlCl3, bonded to 3 Cl, and to N of the surface; its sort is unchecked against measurements", "r²SCAN": 74.58, "RPBE": 74.4, "PBEsol": 74.3}, {"member": "AlMe2Cl", "note": "2p3/2 of Al in AlMe2Cl, bonded to 2 C and Cl, and to N of the surface; its sort is unchecked against measurements", "r²SCAN": 73.06, "RPBE": 72.99, "PBEsol": 72.9}, {"member": "AlMe3", "note": "2p3/2 of Al in AlMe3, bonded to 3 C, and to N of the surface; its own record has a doubt; its sort is unchecked against measurements. With a hole in every cell the work function is under 2 eV, so the species probably draws too many electrons.", "r²SCAN": 72.68, "RPBE": 72.62, "PBEsol": 72.54}, {"member": "AlMe2(OiPr)", "note": "2p3/2 of Al in AlMe2(OiPr), bonded to O and 2 C, and to N of the surface; its own record has a doubt; its sort is unchecked against measurements. With a hole in every cell the work function is under 2 eV, so the species probably draws too many electrons.", "r²SCAN": 73.13, "RPBE": 73.07, "PBEsol": 72.98}, {"member": "AlEt3", "note": "2p3/2 of Al in AlEt3, bonded to 3 C, and to N of the surface; its own record has a doubt; its sort is unchecked against measurements. With a hole in every cell the work function is under 2 eV, so the species probably draws too many electrons.", "r²SCAN": 72.53, "RPBE": 72.48, "PBEsol": 72.4}], "agreement": {"margin": 0.1, "all methods": {"on_each_member's_sign": {"agree": 5, "disagree": 0}, "on_each_pair's_order": {"agree": 9, "disagree": 0, "too_close_to_tell": 1}}, "RPBE against r²SCAN": {"on_each_member's_sign": {"agree": 5, "disagree": 0}, "on_each_pair's_order": {"agree": 9, "disagree": 0, "too_close_to_tell": 1}, "mean_difference": -0.084, "mean_absolute_difference_as_percent_of_the_mean_size": 0.1, "mean_absolute_difference_in_changes_between_members_as_percent_of_their_mean_size": 5.9}, "PBEsol against r²SCAN": {"on_each_member's_sign": {"agree": 5, "disagree": 0}, "on_each_pair's_order": {"agree": 9, "disagree": 0, "too_close_to_tell": 1}, "mean_difference": -0.172, "mean_absolute_difference_as_percent_of_the_mean_size": 0.2, "mean_absolute_difference_in_changes_between_members_as_percent_of_their_mean_size": 7.0}}}, {"quantity": "shift of the named atom's line from the free molecule's, in eV", "methods_and_checks": ["Plane-wave PAW DFT in VASP 6.6.1, as the difference of total energies with and without a core hole, corrected on a surface for the hole's periodic images. Each functional takes the same structure, which r²SCAN+rVV10 in our DFT code relaxed, mostly from a learned potential's proposal. Each element's binding energies are tied to one measured line, so the functionals' agreement on their size shows little, and it's their changes between members that test them. The runs have a frozen core, and on our test molecules r²SCAN's 2p shifts of Al, Si, P and S were on average 6 to 7% larger than all-electron PySCF's, by up to 0.6 eV, and some metals' were off by as large a share or more. A small shift whose initial- and final-state parts nearly cancel can be off by a larger one. A member with unlike atoms of an element gives the sort that its note names. Unless the quantity names an element, that atom can be of another element from one member to the next, as the one that binds comes first. Outside metals each face has its own zero, its vacuum level, so a change of binding energy between faces includes that of their potentials, and spectra wouldn't show it as it stands. Members can differ in their site and coverage, and their own records have the known errors."], "members": [{"member": "AlCl3", "note": "2p3/2 of Al in AlCl3, bonded to 3 Cl, and to N of the surface; counted from free AlCl3's Al bonded to 3 Cl; its sort is unchecked against measurements", "r²SCAN": -5.62, "RPBE": -5.6, "PBEsol": -5.56}, {"member": "AlMe2Cl", "note": "2p3/2 of Al in AlMe2Cl, bonded to 2 C and Cl, and to N of the surface; counted from free AlMe2Cl's Al bonded to 2 C and Cl; its sort is unchecked against measurements", "r²SCAN": -4.96, "RPBE": -4.96, "PBEsol": -4.93}, {"member": "AlMe3", "note": "2p3/2 of Al in AlMe3, bonded to 3 C, and to N of the surface; counted from free AlMe3's Al bonded to 3 C; its own record has a doubt; its sort is unchecked against measurements. With a hole in every cell the work function is under 2 eV, so the species probably draws too many electrons.", "r²SCAN": -4.23, "RPBE": -4.28, "PBEsol": -4.23}, {"member": "AlMe2(OiPr)", "note": "2p3/2 of Al in AlMe2(OiPr), bonded to O and 2 C, and to N of the surface; counted from free AlMe2(OiPr)'s Al bonded to O and 2 C; its own record has a doubt; its sort is unchecked against measurements. With a hole in every cell the work function is under 2 eV, so the species probably draws too many electrons.", "r²SCAN": -3.87, "RPBE": -3.89, "PBEsol": -3.86}, {"member": "AlEt3", "note": "2p3/2 of Al in AlEt3, bonded to 3 C, and to N of the surface; counted from free AlEt3's Al bonded to 3 C; its own record has a doubt; its sort is unchecked against measurements. With a hole in every cell the work function is under 2 eV, so the species probably draws too many electrons.", "r²SCAN": -3.94, "RPBE": -3.98, "PBEsol": -3.93}], "agreement": {"margin": 0.1, "all methods": {"on_each_member's_sign": {"agree": 5, "disagree": 0}, "on_each_pair's_order": {"agree": 9, "disagree": 0, "too_close_to_tell": 1}}, "RPBE against r²SCAN": {"on_each_member's_sign": {"agree": 5, "disagree": 0}, "on_each_pair's_order": {"agree": 9, "disagree": 0, "too_close_to_tell": 1}, "mean_difference": -0.018, "mean_absolute_difference_as_percent_of_the_mean_size": 0.6, "mean_absolute_difference_in_changes_between_members_as_percent_of_their_mean_size": 4.0}, "PBEsol against r²SCAN": {"on_each_member's_sign": {"agree": 5, "disagree": 0}, "on_each_pair's_order": {"agree": 9, "disagree": 0, "too_close_to_tell": 1}, "mean_difference": 0.022, "mean_absolute_difference_as_percent_of_the_mean_size": 0.5, "mean_absolute_difference_in_changes_between_members_as_percent_of_their_mean_size": 3.1}}}, {"quantity": "Cl 2p3/2 binding energy from the Fermi level, in eV", "methods_and_checks": ["Plane-wave PAW DFT in VASP 6.6.1, as the difference of total energies with and without a core hole, corrected on a surface for the hole's periodic images. Each functional takes the same structure, which r²SCAN+rVV10 in our DFT code relaxed, mostly from a learned potential's proposal. Each element's binding energies are tied to one measured line, so the functionals' agreement on their size shows little, and it's their changes between members that test them. The runs have a frozen core, and on our test molecules r²SCAN's 2p shifts of Al, Si, P and S were on average 6 to 7% larger than all-electron PySCF's, by up to 0.6 eV, and some metals' were off by as large a share or more. A small shift whose initial- and final-state parts nearly cancel can be off by a larger one. A member with unlike atoms of an element gives the sort that its note names. Unless the quantity names an element, that atom can be of another element from one member to the next, as the one that binds comes first. Outside metals each face has its own zero, its vacuum level, so a change of binding energy between faces includes that of their potentials, and spectra wouldn't show it as it stands. Members can differ in their site and coverage, and their own records have the known errors."], "members": [{"member": "AlCl3", "note": "2p3/2 of Cl in AlCl3, bonded to Al; its sort is unchecked against measurements", "r²SCAN": 199.19, "RPBE": 199.13, "PBEsol": 199.16}, {"member": "AlMe2Cl", "note": "2p3/2 of Cl in AlMe2Cl, bonded to Al; its own record has a doubt; its sort is unchecked against measurements. With a hole in every cell the work function is under 2 eV, so the species probably draws too many electrons.", "r²SCAN": 198.84, "RPBE": 198.79, "PBEsol": 198.82}], "agreement": {"margin": 0.1, "all methods": {"on_each_member's_sign": {"agree": 2, "disagree": 0}, "on_each_pair's_order": {"agree": 1, "disagree": 0}}, "RPBE against r²SCAN": {"on_each_member's_sign": {"agree": 2, "disagree": 0}, "on_each_pair's_order": {"agree": 1, "disagree": 0}, "mean_difference": -0.055, "mean_absolute_difference_as_percent_of_the_mean_size": 0.0, "mean_absolute_difference_in_changes_between_members_as_percent_of_their_mean_size": 2.9}, "PBEsol against r²SCAN": {"on_each_member's_sign": {"agree": 2, "disagree": 0}, "on_each_pair's_order": {"agree": 1, "disagree": 0}, "mean_difference": -0.025, "mean_absolute_difference_as_percent_of_the_mean_size": 0.0, "mean_absolute_difference_in_changes_between_members_as_percent_of_their_mean_size": 2.9}}}, {"quantity": "shift from the substrate's own line, of a surface atom that the species has changed, in eV", "methods_and_checks": ["Plane-wave PAW DFT in VASP 6.6.1, as the difference of total energies with and without a core hole, corrected on a surface for the hole's periodic images. Each functional takes the same structure, which r²SCAN+rVV10 in our DFT code relaxed, mostly from a learned potential's proposal. Each element's binding energies are tied to one measured line, so the functionals' agreement on their size shows little, and it's their changes between members that test them. The runs have a frozen core, and on our test molecules r²SCAN's 2p shifts of Al, Si, P and S were on average 6 to 7% larger than all-electron PySCF's, by up to 0.6 eV, and some metals' were off by as large a share or more. A small shift whose initial- and final-state parts nearly cancel can be off by a larger one. A member with unlike atoms of an element gives the sort that its note names. Unless the quantity names an element, that atom can be of another element from one member to the next, as the one that binds comes first. Outside metals each face has its own zero, its vacuum level, so a change of binding energy between faces includes that of their potentials, and spectra wouldn't show it as it stands. Members can differ in their site and coverage, and their own records have the known errors."], "members": [{"member": "AlCl3", "note": "1s of surface N bonded to 3 Ti, and to Al of the species; its sort is unchecked against measurements", "r²SCAN": -1.2, "RPBE": -1.22, "PBEsol": -1.22}, {"member": "AlMe2Cl", "note": "1s of surface N bonded to 3 Ti, and to Al of the species; its sort is unchecked against measurements", "r²SCAN": -1.33, "RPBE": -1.35, "PBEsol": -1.35}, {"member": "AlMe3", "note": "1s of surface N bonded to H and 3 Ti, and to Al of the species; its sort is unchecked against measurements", "r²SCAN": -0.27, "RPBE": -0.33, "PBEsol": -0.39}, {"member": "AlMe2(OiPr)", "note": "1s of surface N bonded to H and 3 Ti, and to Al of the species; its sort is unchecked against measurements", "r²SCAN": -0.19, "RPBE": -0.25, "PBEsol": -0.31}, {"member": "AlEt3", "note": "1s of surface N bonded to H and 3 Ti, and to Al of the species; its sort is unchecked against measurements", "r²SCAN": -0.27, "RPBE": -0.33, "PBEsol": -0.39}], "agreement": {"margin": 0.1, "all methods": {"on_each_member's_sign": {"agree": 5, "disagree": 0}, "on_each_pair's_order": {"agree": 7, "disagree": 0, "too_close_to_tell": 3}}, "RPBE against r²SCAN": {"on_each_member's_sign": {"agree": 5, "disagree": 0}, "on_each_pair's_order": {"agree": 7, "disagree": 0, "too_close_to_tell": 3}, "mean_difference": -0.044, "mean_absolute_difference_as_percent_of_the_mean_size": 6.7, "mean_absolute_difference_in_changes_between_members_as_percent_of_their_mean_size": 3.7}, "PBEsol against r²SCAN": {"on_each_member's_sign": {"agree": 5, "disagree": 0}, "on_each_pair's_order": {"agree": 7, "disagree": 0, "too_close_to_tell": 3}, "mean_difference": -0.08, "mean_absolute_difference_as_percent_of_the_mean_size": 12.3, "mean_absolute_difference_in_changes_between_members_as_percent_of_their_mean_size": 9.3}}}, {"quantity": "C 1s binding energy from the Fermi level, in eV", "methods_and_checks": ["Plane-wave PAW DFT in VASP 6.6.1, as the difference of total energies with and without a core hole, corrected on a surface for the hole's periodic images. Each functional takes the same structure, which r²SCAN+rVV10 in our DFT code relaxed, mostly from a learned potential's proposal. Each element's binding energies are tied to one measured line, so the functionals' agreement on their size shows little, and it's their changes between members that test them. The runs have a frozen core, and on our test molecules r²SCAN's 2p shifts of Al, Si, P and S were on average 6 to 7% larger than all-electron PySCF's, by up to 0.6 eV, and some metals' were off by as large a share or more. A small shift whose initial- and final-state parts nearly cancel can be off by a larger one. A member with unlike atoms of an element gives the sort that its note names. Unless the quantity names an element, that atom can be of another element from one member to the next, as the one that binds comes first. Outside metals each face has its own zero, its vacuum level, so a change of binding energy between faces includes that of their potentials, and spectra wouldn't show it as it stands. Members can differ in their site and coverage, and their own records have the known errors."], "members": [{"member": "AlMe2Cl", "note": "1s of C in AlMe2Cl, bonded to 3 H and Al; its own record has a doubt; its sort is unchecked against measurements. With a hole in every cell the work function is under 2 eV, so the species probably draws too many electrons.", "r²SCAN": 283.58, "RPBE": 283.58, "PBEsol": 283.62}, {"member": "AlMe3", "note": "1s of C in AlMe3, bonded to 3 H and Al; its own record has a doubt; its sort is unchecked against measurements. With a hole in every cell the work function is under 2 eV, so the species probably draws too many electrons.", "r²SCAN": 283.72, "RPBE": 283.74, "PBEsol": 283.76}, {"member": "AlMe2(OiPr)", "note": "1s of C in AlMe2(OiPr), bonded to 3 H and Al; its own record has a doubt; its sort is unchecked against measurements. With a hole in every cell the work function is under 2 eV, so the species probably draws too many electrons.", "r²SCAN": 283.93, "RPBE": 283.92, "PBEsol": 283.96}, {"member": "AlEt3", "note": "1s of C in AlEt3, bonded to 2 H, C and Al; its own record has a doubt; its sort is unchecked against measurements. With a hole in every cell the work function is under 2 eV, so the species probably draws too many electrons.", "r²SCAN": 283.77, "RPBE": 283.78, "PBEsol": 283.84}], "agreement": {"margin": 0.1, "all methods": {"on_each_member's_sign": {"agree": 4, "disagree": 0}, "on_each_pair's_order": {"agree": 5, "disagree": 0, "too_close_to_tell": 1}}, "RPBE against r²SCAN": {"on_each_member's_sign": {"agree": 4, "disagree": 0}, "on_each_pair's_order": {"agree": 5, "disagree": 0, "too_close_to_tell": 1}, "mean_difference": 0.005, "mean_absolute_difference_as_percent_of_the_mean_size": 0.0, "mean_absolute_difference_in_changes_between_members_as_percent_of_their_mean_size": 9.1}, "PBEsol against r²SCAN": {"on_each_member's_sign": {"agree": 4, "disagree": 0}, "on_each_pair's_order": {"agree": 5, "disagree": 0, "too_close_to_tell": 1}, "mean_difference": 0.045, "mean_absolute_difference_as_percent_of_the_mean_size": 0.0, "mean_absolute_difference_in_changes_between_members_as_percent_of_their_mean_size": 10.9}}}]}